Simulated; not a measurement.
{"formula": "Li8InO6", "space_group": "R-3", "property": "magnetic ground state among collinear orders", "method": {"name": "r²SCAN", "program": "dft", "known_error": "On oxides and halides that come out as metals without a U in our tests, it told rightly whether a magnet has a net moment or is an antiferromagnet in 25 of 44, and gave moments to 32 of 38 that have no magnetic order. Its competing phases and elements may have used any of our builds. Put on one zero, their energies agreed within 0.13 meV per atom in nine of ten, but about one magnetic run in fifty ended in another state."}, "notes": ["The moments are spins alone, and a site's is that within a sphere whose radius is about 0.4 of its atom's shortest bond."], "caution": "Some of these results are doubtful; see the notes after them.", "values": {"magnetic_order": "ferromagnetic", "kind_of_order_is_decided_in_this_method": false, "net_moment_μB_per_formula_unit": 1.0, "magnetisation_T": 0.087, "site_moments_μB": {"O": 0.15}, "spin_polarisation_at_fermi_level_percent": -100, "whole_band_gap_of_the_insulating_spin_eV": 5.28, "list_of_orders": [{"order": "parallel spins", "energy_meV_per_magnetic_atom": 0}, {"order": "no moments", "energy_meV_per_magnetic_atom": 10.3}]}, "structure": {"cell": {"a": 5.475, "c": 15.5}, "sites": [["Li", "6c", 0, 0, 0.3454], ["Li", "18f", 0.0169, 0.3655, 0.8795], ["In", "3a", 0, 0, 0], ["O", "18f", 0.0086, 0.3548, 0.7502]], "relaxed_in": "r²SCAN", "starting_structure": "a calculated one from the Open Quantum Materials Database"}, "ground_state": {"method": "r²SCAN", "program": "dft", "energy_above_hull_meV_per_atom": 59}, "notes_on_the_results": {"notes": ["A rougher run with slight opposed spins ended close enough in energy to parallel spins that those may not be the lowest, so the kind of order isn't decided.", "By their coarse meshes of k-points, the list's energies can be several meV off.", "The polarisation is averaged over about 0.1 eV, and is negative since it favours the minority spin.", "DFT often gives a metal weak moments that the real one lacks, so this one's may not be real.", "This is the lowest state found from 12 collinear starts. The list's distances and energies, per O, are from rougher runs with fewer k-points, on the structure relaxed from parallel spins. With the full k-points, and relaxed only where that promised a gain, the best other state lies 10.6 meV per O higher. One rougher run, whose opposed spins are slight within the atomic spheres, ended 4.8 meV per O above parallel spins, and isn't counted among the other states. So parallel spins may lead by less or not at all.", "The ground state's Fermi level lies about 0.2 eV below a gap of about 4.9 eV, with 1 hole between them for every 15 atoms. It is a half-metal, with its gap in the majority spin. The crystal's carriers and moments are those of holes in its anions' p bands. A functional without exact exchange spreads such holes too far, and so can a hybrid on the same symmetric structure. A real crystal would probably trap them, on single anions or in bonds between two, and not be a magnetic metal."]}}